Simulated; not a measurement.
{"formula": "RbAu(SO4)2", "space_group": "P-1", "property": "lattice thermal conductivity", "of": {"temperature_K": 300}, "method": {"name": "the phonons' Boltzmann equation with three-phonon, four-phonon and isotope scattering, and wave-like tunnelling between branches, on forces from r²SCAN", "program": "The DFT code, and phono3py 4.13, with our own scripts for the force constants, the four-phonon rates and the isotopes' scattering", "known_error": "In our test of r²SCAN near 300 K on 44 crystals that are bonded in three dimensions, it lay typically 13% above single crystals' measured values and 50% above polycrystals', and one in ten was off by a factor of 2. Our first tests had four-phonon rates from the quartic constants alone. With this record's method, on r²SCAN's or r²SCAN+rVV10's forces from the DFT code, 68 crystals' conductivities near 300 K lay a median of 12% above their measured values, and missed them by a factor of 1.3 on average. Most of those have no molecular ion."}, "notes": ["The conductivity is a mean over directions, for the perfect lattice as it is at 0 K, whether or not that survives to this temperature.", "The force constants were fitted to the forces in 142 randomly displaced supercells, with Born charges found by perturbation theory with r²SCAN.", "The strongest bonds set the cubic forces' share, which says little of a loosely held atom.", "The carriers' medians are weighted by the heat that each mode carries, and that of the free path needn't be the product of the other two. These medians follow whichever modes still carry the heat, so more scattering can raise them.", "The carriers' speed along a direction is only its part that way, and the figures that name no direction are of the mean.", "Branches are counted from the lowest at each wavevector.", "The phonons' mesh has 715 wavevectors, and a listed mode's share of the heat is that of all its equivalent wavevectors together. The modes nearest Γ also stand for the longer waves that the mesh misses, so their shares, and those of the lowest frequencies, depend on the mesh.", "Tunnelling between branches is in the conductivity, and is left out of the shares of the heat and of the medians.", "Wavevectors q are in the reciprocal axes of the conventional cell.", "The values leave out spin–orbit coupling.", "The remaining notes are on the crystal's structure and ground state.", "In our tests on compounds of Rh, Ir, Pd, Pt or Au with oxygen or a halogen, the gap in r²SCAN was typically 30 to 50% narrower than HSE06's, which may itself be too wide."], "caution": "Some of these results are doubtful; see the notes after them.", "values": {"conductivity_W_per_m_K": 1.3, "conductivity_by_axis_W_per_m_K": {"a": 2.5, "b": 0.64, "c": 0.86}, "principal_conductivities_W_per_m_K": [0.45, 0.86, 2.5], "isotopically_pure_conductivity_W_per_m_K": 1.3, "conductivity_in_100_nm_grains_W_per_m_K": 1.2, "conductivity_by_axis_within_one_100_nm_grain_W_per_m_K": {"a": 2.4, "b": 0.58, "c": 0.8}, "frequency_below_which_heat_is_carried_in_100_nm_grains_cm-1": {"50%": 71, "90%": 412}, "percent_of_heat_by_the_lowest_three_branches_in_100_nm_grains": 43, "lattice_thermal_diffusivity_mm2_per_s": 0.69, "isochoric_heat_capacity_MJ_per_m3_K": 1.86, "heat_carriers": {"median_free_path_nm": 3.2, "median_speed_km_per_s": 1.6, "median_lifetime_ps": 2.1, "percent_of_heat_capacity_that_carries_half_the_heat": 7.0}, "heat_carriers_along_the_best_direction": {"median_speed_km_per_s": 1.5, "median_lifetime_ps": 1.8, "percent_of_heat_capacity_that_carries_half_the_heat": 6.3}, "heat_carriers_along_the_worst_direction": {"median_speed_km_per_s": 0.97, "median_lifetime_ps": 4.7, "percent_of_heat_capacity_that_carries_half_the_heat": 0.75}, "frequency_below_which_heat_is_carried_cm-1": {"50%": 64, "90%": 403}, "percent_of_heat_by_frequency_cm-1": {"0 to 100": 58, "100 to 200": 18, "200 to 300": 11, "300 to 400": 3, "400 to 500": 3, "500 to 600": 3, "over 600": 5}, "percent_of_heat_by_branch": {"1": 13, "2": 16, "3": 18, "4": 5, "5": 4, "6": 1, "7 to 36": 44}, "modes_that_carry_the_most_heat": [{"branch": 3, "at": "q = (1/13, 0, 0)", "equivalent_wavevectors": 2, "frequency_cm-1": 22, "speed_km_per_s": 3.5, "lifetime_ps": 22, "percent_of_heat": 2.6}, {"branch": 3, "at": "q = (0, 1/11, 0)", "equivalent_wavevectors": 2, "frequency_cm-1": 16, "speed_km_per_s": 2.5, "lifetime_ps": 26, "percent_of_heat": 1.5}, {"branch": 3, "at": "q = (1/13, 1/11, 0)", "equivalent_wavevectors": 2, "frequency_cm-1": 24, "speed_km_per_s": 3.3, "lifetime_ps": 9.2, "percent_of_heat": 1.0}, {"branch": 2, "at": "q = (1/13, 0, 1/5)", "equivalent_wavevectors": 2, "frequency_cm-1": 17, "speed_km_per_s": 2.0, "lifetime_ps": 25, "percent_of_heat": 0.9}, {"branch": 3, "at": "q = (0, 0, 1/5)", "equivalent_wavevectors": 2, "frequency_cm-1": 25, "speed_km_per_s": 3.1, "lifetime_ps": 7.1, "percent_of_heat": 0.8}, {"branch": 2, "at": "q = (0, 1/11, 0)", "equivalent_wavevectors": 2, "frequency_cm-1": 10, "speed_km_per_s": 1.7, "lifetime_ps": 22, "percent_of_heat": 0.6}, {"branch": 1, "at": "q = (1/13, 0, −1/5)", "equivalent_wavevectors": 2, "frequency_cm-1": 16, "speed_km_per_s": 1.8, "lifetime_ps": 19, "percent_of_heat": 0.6}, {"branch": 3, "at": "q = (1/13, −1/11, 0)", "equivalent_wavevectors": 2, "frequency_cm-1": 27, "speed_km_per_s": 2.9, "lifetime_ps": 8.8, "percent_of_heat": 0.6}], "heat_capacity_weighted_anharmonic_linewidth_percent_of_frequency": 2.7, "cubic_forces_at_classical_thermal_displacements_percent_of_harmonic": 13, "four_phonon_percent_of_heat_carrying_phonons_scattering": 13, "tunnelling_percent_of_conductivity": 12}, "structure": {"cell": {"a": 4.221, "b": 5.041, "c": 8.89, "alpha": 78.09, "beta": 89.04, "gamma": 74.19}, "sites": [["Rb", "1a", 0, 0, 0], ["Au", "1g", 0, 0.5, 0.5], ["S", "2i", 0.456, 0.614, 0.7363], ["O", "2i", 0.2162, 0.7369, 0.5951], ["O", "2i", 0.2474, 0.6015, 0.313], ["O", "2i", 0.3226, 0.4498, 0.8604], ["O", "2i", 0.4558, 0.1469, 0.2309]], "relaxed_in": "r²SCAN", "starting_structure": "a measured one from the Crystallography Open Database"}, "ground_state": {"method": "r²SCAN", "program": "dft", "energy_above_hull_meV_per_atom": 0, "magnetic_order": "none"}, "notes_on_the_results": {"notes": ["The isotopes' scattering is by Tamura's formula, with each atom's density of modes from our own sum over 27,777 wavevectors, in place of phono3py's widths.", "The four-phonon rates are our own sum of the golden rule. Beside the quartic constants, their amplitude has the cubic ones in second order, which cancel much of the quartic term where stiff bonds swing.", "Resonances, which the three-phonon rates already count, are subtracted from the four-phonon ones, and a rate that then falls below zero is set to zero.", "The direction of the lowest principal value lies 6° from the normal to a and c.", "The conductivity would be 16% higher without four-phonon scattering, and 3% lower in the relaxation-time approximation.", "Our own correction for the longest sound waves, which phono3py's mesh samples poorly, gives 6% of the conductivity.", "The grains' walls are taken to scatter every phonon. The conductivity in grains includes 0.15 W/(m K) of tunnelling, which was calculated again with the walls' scattering added to the modes' widths. The values by axis within one grain include tunnelling.", "Tunnelling isn't calculated again for the mean values without four-phonon scattering and with one isotope of each element, but is held at 0.15 W/(m K).", "By the fitted force constants, the lowest optical mode at Γ is 52 cm⁻¹, with 77% of its kinetic energy on Rb and 14% on Au; and the lowest mode of the waves that double the cell, at q = (0, 0, 1/2), is 28 cm⁻¹, moving the atoms mostly along a, with 58% of its kinetic energy on Au, 28% on O and 13% on S. Under 40 cm⁻¹ the fit can be off by tens of cm⁻¹, and can hide a weak instability. A mode can be low because its atoms are heavy, so these shares needn't show which atom is held most loosely.", "The fitted force constants give no imaginary phonon.", "Its harmonic spectrum, by frozen waves, leaves it unsettled whether any mode is imaginary."]}, "run_times": {"this_property": ["Drawing of randomly displaced supercells: 3 s on 4 vCPUs (AMD EPYC).", "r²SCAN single point, 74 runs: from 12 s (36 atoms, 6 k-points) to 25 s (48 atoms, 6 k-points) on 4 vCPUs (AMD EPYC), summing to 23 min.", "r²SCAN single point, 72 runs: from 6 s (60 atoms, 6 k-points) to 13 s (60 atoms, 2×2×2 k-mesh) on 16 vCPUs (AMD EPYC), summing to 11 min.", "r²SCAN DFPT permittivity and Born charges with their ground state (12 atoms, 100 k-points, further k-points of its own for the field's response): 26 s on 16 vCPUs (AMD EPYC).", "phono3py and our own script, phonon Boltzmann transport with three-phonon scattering and randomly sampled four-phonon processes, after a fit of force constants to given forces (12 atoms, 715 three-phonon q-points): 20 min on 16 vCPUs (AMD EPYC).", "Together these used 9.9 vCPU-hours."]}}